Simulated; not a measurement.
{"formula": "NiMnO2(OH)", "space_group": "Cmc2_1", "property": "magnetic ordering temperature, exchange couplings and magnons", "method": {"name": "r²SCAN+U (U = 2.4 eV on Ni and 1.7 eV on Mn) fit to collinear orders' energies, with a classical Monte Carlo", "program": "The DFT code and UppASD 6.0.2", "known_error": "On oxides and fluorides with a U it was mostly too low, and came within a quarter of the measured ordering temperature for 7 of 9 in our first test but only 1 of 11 in a second, where it gave 0.1 to 2 times the measured one, and it was far too high for a ferromagnetic iodide."}, "notes": ["These values belong to the calculated collinear order, which may well not be the real one, and another order would have others.", "The couplings are from the energies of collinear orders, with the relaxed crystal held. 13 runs were made, in cells of up to 24 atoms. The k-meshes have 48 to 135 points. The order's distortion, which is averaged out of the structure, is left out of these runs too. It lowers the calculated order, so the model can understate that order's stability and its ordering temperature.", "The model leaves out anisotropy, which can hold a collinear order against a small gain.", "The Curie–Weiss temperature is much rougher than an ordering temperature, and can have the wrong sign where couplings compete.", "A coupling's neighbours are the number of such pairs that an atom of its first site has, on average.", "With a U the couplings and magnons may still be too strong. Classical spins order too low, which can hide that in the temperature.", "The remaining notes are on the crystal's structure and ground state.", "In our tests on oxides, the gap in r²SCAN with a U missed measured ones by 0.5 eV on average, and was about as often too wide as too narrow.", "r²SCAN+U can choose the wrong magnetic order, or give one to a crystal that really has none."], "caution": "Some of these results are doubtful; see the notes after them.", "values": {"neel_temperature_K": null, "mean_field_temperature_K": null, "curie_weiss_temperature_K": -215, "model_keeps_the_order": false, "magnon_bandwidth_meV": null, "mean_spins_with_what_they_induce_μB": {"Ni": 2.0, "Mn": 4.0}, "chief_couplings": [{"pair": "Ni–Ni", "distance_Å": 2.64, "neighbours": 2, "spins": "parallel", "J_meV": 1.8}, {"pair": "Ni–Ni", "distance_Å": 2.87, "neighbours": 2, "spins": "opposed", "J_meV": 1.1}, {"pair": "Ni–Ni", "distance_Å": 3.9, "neighbours": 4, "spins": "opposed", "J_meV": -8.4}, {"pair": "Mn–Mn", "distance_Å": 2.87, "neighbours": 2, "spins": "opposed", "J_meV": -16.0}, {"pair": "Mn–Mn", "distance_Å": 3.42, "neighbours": 4, "spins": "half opposed", "J_meV": -2.1}, {"pair": "Ni–Mn", "distance_Å": 3.4, "neighbours": 2, "spins": "half opposed", "J_meV": -5.6}, {"pair": "Ni–Mn", "distance_Å": 3.49, "neighbours": 2, "spins": "half opposed", "J_meV": -5.5}]}, "structure": {"cell": {"a": 2.866, "b": 14.623, "c": 5.281}, "sites": [["Ni", "4a", 0, 0.0015, 0], ["Mn", "4a", 0, 0.3058, 0.2631], ["O", "4a", 0, 0.1059, 0.7443], ["O", "4a", 0, 0.2735, 0.8611], ["O", "4a", 0, 0.4481, 0.7519], ["H", "4a", 0, 0.38, 0.7771]], "relaxed_in": "r²SCAN+U (U = 2.4 eV on Ni and 1.7 eV on Mn)", "starting_structure": "a calculated one from the Materials Cloud three-dimensional crystals database, as copied in the data set Massive Atomic Diversity"}, "ground_state": {"method": "r²SCAN+U", "program": "dft", "energy_above_hull_meV_per_atom": 0, "magnetic_order": "antiferromagnetic"}, "notes_on_the_results": {"notes": ["They are fitted to E = −Σ J e·e over pairs of unit vectors, so a positive J favours parallel spins. There are 7 couplings, out to 3.9 Å, which take in those of longer bonds. The fit misses the energies by 0.19 meV per spin, where those energies span 45 meV per spin.", "All of one atom's couplings add up to: Ni +35.1, Mn +31.9 meV. In such a sum each counts as positive where it favours this order. In the model, parallel spins lie 45 meV per spin above this order, with the structure held.", "Cooled in UppASD, the model ends in a spiral or canted state, 1.4 meV per spin below this order. That gain is 7.6% of the cooled state's energy. In that state the Ni–Mn pairs at 3.40 Å that are parallel in this order have a mean cosine of −0.22, and the Ni–Mn pairs at 3.49 Å that are parallel in this order have a mean cosine of −0.22.", "In a classical Monte Carlo (UppASD) the cooled state orders at 59 K, against 140 K in mean field. Since that state isn't the collinear order that was calculated, neither of its temperatures is given as a value.", "With the same couplings, quantum spins that all had one S would have mean-field and Curie–Weiss temperatures (S + 1)/S times as large as these classical ones. But the model's moments differ in size, and if the real spins do too, no such factor holds.", "The remaining notes are on the crystal's structure and ground state.", "In its magnetic order, a distortion shifts atoms by up to 0.01 Å, which is averaged out in the structure that is given."]}, "run_times": {"this_property": ["r²SCAN+U single point, 12 runs (spin-polarised): from 22 s (12 atoms, 135 k-points) to 55 s (24 atoms, 48 k-points) on 4 vCPUs (AMD EPYC), summing to 7.0 min.", "r²SCAN+U single point (24 atoms, 48 k-points, spin-polarised): 31 s on 16 vCPUs (AMD EPYC).", "UppASD, classical Heisenberg Monte Carlo temperature scan with the model's ground state (8 spins and 44 couplings per cell, supercells of some thousands of spins): 1.9 min on 16 vCPUs (AMD EPYC).", "Together these used 67 vCPU-minutes."]}}